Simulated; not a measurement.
{"formula": "PtF4", "space_group": "P2/c", "property": "electric field gradients and quadrupole couplings", "method": {"name": "r²SCAN+rVV10", "program": "dft", "known_error": "In our tests on 74 crystals, 83 quadrupole couplings of various elements lay typically 10% from the measured ones, and within 25% four times in five, though small ones can be far off."}, "notes": ["The gradients are for atoms at rest. Vzz is the tensor's principal value of largest size. A site's number counts its element's sites in the structure's order.", "Spin–orbit coupling is left out, which can move the gradients at and beside Pt. In our tests it moved some heavy elements' by next to nothing, and Bi's in Bi₂Se₃ by over half.", "The remaining notes are on the crystal's structure and ground state.", "In our tests on compounds of Rh, Ir, Pd, Pt or Au with oxygen or a halogen, the gap in r²SCAN+rVV10 was typically 30 to 50% narrower than HSE06's, which may itself be too wide."], "caution": "Some of these results are doubtful; see the notes after them.", "values": {"sites": {"Pt": {"Vzz_1e21_V_per_m2": null}, "F1": {"Vzz_1e21_V_per_m2": -18.8, "asymmetry": 0.76, "Vzz_axis": "at 90° to its shortest bond (to Pt)"}, "F2": {"Vzz_1e21_V_per_m2": 31.8, "asymmetry": 0.02, "Vzz_axis": "towards a neighbouring Pt"}}}, "structure": {"cell": {"a": 4.831, "b": 5.434, "c": 5.453, "beta": 111.54}, "sites": [["Pt", "2e", 0, 0.1338, 0.25], ["F", "4g", 0.2374, 0.1225, 0.0232], ["F", "4g", 0.2411, 0.3633, 0.491]], "relaxed_in": "r²SCAN+rVV10", "starting_structure": "a calculated one from the Open Quantum Materials Database"}, "ground_state": {"method": "r²SCAN+rVV10", "program": "dft", "energy_above_hull_meV_per_atom": 70, "magnetic_order": "none"}, "notes_on_the_results": {"notes": ["In 10²¹ V/m², Vzz comes out as −13.0 (asymmetry 0.85) at Pt. That isn't given as a value, since it's what is left of large parts that cancel, on which our codes have disagreed.", "By Löwdin's projections, F1's p orbital along the axis of Vzz holds 1.99 electrons, and the two across it 1.75 each on average; F2's p orbital along the axis of Vzz holds 1.51 electrons, and the two across it 1.98 each on average. These counts move charge from anions to cations, so they compare only between sites with like neighbours, and to about 0.03 electron. In our tests such counts followed large changes of a gradient, but not always those of about 10%.", "Where the asymmetry is near 1, Vzz's sign and axis say little.", "The remaining notes are on the crystal's structure and ground state.", "The crystal lies 70 meV per atom above another structure of this formula, a measured one (COD 4030430) in space group Fdd2."]}, "run_times": {"this_property": ["r²SCAN+rVV10 single point with electric field gradients (10 atoms, 280 k-points): 24 s on 4 vCPUs (Intel Xeon).", "r²SCAN+rVV10 single point (10 atoms, 280 k-points): 28 s on 4 vCPUs (Intel Xeon).", "Together these used 3.5 vCPU-minutes."]}}